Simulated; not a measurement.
{"formula": "CaLaPt4Sn2", "space_group": "P-6m2", "property": "plasma frequency and Fermi velocity", "method": {"name": "r²SCAN", "program": "The DFT code and BoltzTraP2 26.3.1", "known_error": "In our tests on 28 metals, its plasma frequencies missed the measured ones by 13% in the median and were mostly too high, most of all in the magnets Fe and FeSn, at 1.7 and 2.6 times the measured."}, "notes": ["BoltzTraP2 interpolated the bands from 640 irreducible k-points. The sums over the Fermi surface are at 300 K, without spin–orbit coupling. The plasma frequency is Drude's, unscreened. All electrons are taken to have one mean free path λ, which isn't calculated. Correlations that make electrons heavier are left out."], "structure": {"cell": {"a": 4.573, "c": 9.397}, "sites": [["Ca", "1a", 0, 0, 0], ["La", "1d", "1/3", "2/3", 0.5], ["Pt", "2g", 0, 0, 0.3252], ["Pt", "2h", "1/3", "2/3", 0.1654], ["Sn", "2i", "2/3", "1/3", 0.2367]], "relaxed_in": "r²SCAN", "starting_structure": "a calculated one from the Open Quantum Materials Database"}, "values": {"plasma_frequency_eV": 5.15, "rms_fermi_velocity_1e5_m_per_s": 6.19, "resistivity_times_mean_free_path_1e-16_ohm_m2": 13.0, "lowest_plasma_frequency_eV": 4.21, "highest_plasma_frequency_eV": 5.56, "resistivity_times_mean_free_path_along_best_axis_1e-16_ohm_m2": 11.4, "resistivity_times_mean_free_path_along_worst_axis_1e-16_ohm_m2": 18.0}, "ground_state": {"method": "r²SCAN", "program": "dft", "energy_above_hull_meV_per_atom": 87, "magnetic_order": "none"}, "notes_on_the_results": {"notes": ["The plasma frequency is 5.56 eV in the ab plane and 4.21 along c, with a root mean square of 5.15. On their own k-mesh, these sums have 0.56 states per eV and atom at the Fermi level.", "The resistivity times λ is 11.4 × 10⁻¹⁶ Ω m² in the ab plane and 18.0 along c, with a harmonic mean of 13.0."]}, "run_times": {"this_property": ["r²SCAN single point with band energies, 2 runs (8 atoms, 405 k-points): 22 s (bands at 42 k-points) and 31 s (bands at 96 k-points) on 4 vCPUs (AMD EPYC).", "r²SCAN single point with band energies, 5 runs (8 atoms, 405 k-points): from 21 s (bands at 264 k-points) to 27 s (bands at 640 k-points) on 16 vCPUs (AMD EPYC), summing to 1.9 min.", "BoltzTraP2, band interpolation and Boltzmann transport, 4 runs (8 atoms, 6 bands): from 9 s (42 irreducible k-points) to 12 s (640 irreducible k-points) on 4 vCPUs (AMD EPYC), summing to 41 s.", "Together these used 37 vCPU-minutes."]}}